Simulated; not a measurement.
{"fragment": "chd", "formula": "C6H8", "covered_by": "(CH3)3CN*, 5 in the cell, or 2.9 a nm²", "abbreviations": {"chd": "1,3-cyclohexadiene, C6H8"}, "face": "Mo(110)", "about": "Part of a network of reactions for the thermal atomic layer deposition of Mo on itself. The slab was cut from the crystal at rev-vdW-DF2's lattice (a = 3.149 Å), and is 6.7 Å thick, with its lowest 50% of atoms held. In rev-vdW-DF2's tests of this slab with Cl, CO and an adatom, a finer k-mesh than the energies' moved an energy of adsorption by up to 0.03 eV (1.5%), a wider cell (where the site was the same) by 0.02 eV (0.8%), and more held layers by 0.02 eV (0.9%), where the percentages are of those energies' mean size. ", "method": "Plane-wave PAW DFT in our DFT code. rev-vdW-DF2 made the structures and vibrations, from starts that learned potentials proposed, and r²SCAN+rVV10, optB88-vdW and RPBE are single points on those structures. optB88-vdW is close kin to rev-vdW-DF2, so their agreement shows little. RPBE has no dispersion, so it binds large fragments too weakly, to the slab and to each other. A star marks what is adsorbed. Energies are electronic, with no zero-point energy unless they say so. PET-MAD ran with D3 dispersion. The slab is Mo100, with its lowest 50 atoms held, in a cell of 1.75 nm² by 25 Å, with a dipole correction. Its k-mesh is 2×2 shifted for structures and 3×3 for energies, which are extrapolated from a Gaussian smearing of 0.2 eV. Each energy had a search for lower electronic states. rev-vdW-DF2's also tested for a magnet, and the other methods have spin only where it found one. In a bond or a structure the slab's atoms are marked (s) and the layer's (l), and z is from the slab's highest atom under the layer alone. Atoms count as bonded within 1.22 times the sum of their covalent radii plus 0.1 Å, and hollows of different stacking aren't told apart. Wavenumbers are with the slab held still, so by the reduced mass the stretch of a bond to one of its atoms is too low, by up to about half where that atom is much the lighter. The layer is held still too, so the stretch of a heavy atom's bond to one of its light atoms can be several times too low. The layer's copies are spectators, and whatever the equation names is added to them. Every structure has that same count, which stay whole on the slab but are arranged anew, and its energy is taken against the layer alone, as its own search arranged it, which needn't be the lowest way. What is added can squeeze the spectators into the rest of a small cell, which can cost more than on a wide face at this coverage. Only a metal atom that is added, bare or in a complex, may bond to spectators, and not if one of its ligands is their like. Any other bond to one counts as another species, and so as another step. Whether such a layer would form, or last at a process's temperature, isn't tested here.", "the_layer_alone_in_rev-vdW-DF2": {"copies_by_their_bonds": {"N to 3 Mo": 5}}, "known_errors": ["Against 9 binding energies of H, O and small molecules on Ru, Rh and Ir, derived from measurements, the mean absolute error was 0.33 eV (29% of the mean size) in rev-vdW-DF2, 0.49 (43%) in r²SCAN+rVV10, 0.33 (29%) in optB88-vdW and 0.29 (25%) in RPBE. In rev-vdW-DF2, all of them were too strong. RPBE's error is mostly that of NH₃ and two alkanes, which it binds too weakly or not at all. In rev-vdW-DF2, 7 differences between them of over 0.2 eV (0.61 on average) were 25% off, and 100% had the right sign. So rev-vdW-DF2 missed our pass mark (0.2 eV and 25%, with differences under 50% off and 85% right in sign). Trends between faces are barely tested. No measured case had a halogen, a precursor or a large ligand, or was on Mo or a compound.", "That check is of clean faces. Among spectators only two values were checked, water's binding among O on Ru and CO's barrier to burning among O on Rh (with 0.44 of a layer, against the measured 0.5), and the mean absolute error was 0.18 eV (20% of the mean size) in rev-vdW-DF2, 0.33 (37%) in r²SCAN+rVV10, 0.18 (21%) in optB88-vdW and 0.27 (30%) in RPBE. These are too few for a pass.", "A lower arrangement may exist. A fragment that is no step's reactant has seldom had such a start.", "Of 161 random states and tops on covered faces, a search twice as long from another seed found one lower by over 0.1 eV for 29 (18%), by 1.12 eV at most, and only a higher one for 25. It found one for 1 of the 2 that had none.", "In 14 random cases with no spin in the narrower cells, VASP's r²SCAN+rVV10 gave the saddles' heights over their two ends within 0.008 eV of this program's on average (1.0% of their mean size), and 0.04 eV at worst."], "search": "The learned potential PET-MAD relaxed 73 starts, and then 32 changes to the lowest. Some were set aside, as it broke up (5 starts). Another learned potential relaxed the lowest again. DFT relaxed 4 of the proposed structures.", "reaction": "chd(g) → chd*", "its_energy_eV": {"covered": {"rev-vdW-DF2": -1.4, "r²SCAN+rVV10": -1.79, "optB88-vdW": -1.21, "RPBE": 1.33, "range": "3.12 eV, 218% of their mean size (0.58 eV without RPBE)", "signs": "differ, but only by RPBE's"}, "clean": {"rev-vdW-DF2": -2.67, "r²SCAN+rVV10": -3.04, "optB88-vdW": -2.45, "RPBE": -1.0}}, "rise_from_the_clean_face_eV": {"rev-vdW-DF2": 1.28, "r²SCAN+rVV10": 1.25, "optB88-vdW": 1.23, "RPBE": 2.33, "range": "1.10 eV, 72% of their mean size (0.05 eV without RPBE)", "signs": "agree"}, "in_rev-vdW-DF2": {"bonded": "C to 2 Mo (×4)", "bonded_on_the_clean_face": "C to 2 Mo (×2); C to 1 Mo (×2); H to 1 Mo (×2); C to 3 Mo", "bonds_to_the_slab_Å": {"C1–Mo(s)": [2.19, 2.66], "C3–Mo(s)": [2.19, 2.67], "C5–Mo(s)": [2.34, 2.6], "C13–Mo(s)": [2.34, 2.6]}, "own_bonds_Å": {"C1–C3": 1.44, "C3–C5": 1.47, "C5–C7": 1.53, "C7–C10": 1.53, "C1–C13": 1.47, "C10–C13": 1.53}, "bader_charge_e": -1.07, "bader_charges_e": {"C1": -0.24, "C3": -0.24, "C5": -0.31, "C7": 0.03, "C10": 0.03, "C13": -0.31}, "work_function_eV": {"the_layer_alone": 3.5, "with_it": 3.25}, "wavenumbers_cm-1": "101 105 135 179 187 319 363 435 490 524 589 746 750 758 783 821 875 902 951 976 1000 1007 1081 1118 1166 1175 1205 1214 1269 1311 1316 1345 1409 1425 2812 2840 2847 2854 2865 2875 2888 2905", "to_the_nearest_spectators_Å": ["H6–H(l) 1.90", "H14–H(l) 1.91", "H11–H(l) 2.39"], "structure_Å": "C1 0.00 0.00 1.93; H2 -1.08 0.06 2.19; C3 0.84 1.17 1.93; H4 0.44 2.17 2.20; C5 2.28 0.88 1.86; H6 2.87 1.81 1.97; C7 2.80 -0.20 2.82; H8 2.81 0.21 3.85; H9 3.86 -0.45 2.58; C10 1.94 -1.47 2.76; H11 2.55 -2.32 2.41; H12 1.59 -1.74 3.78; C13 0.73 -1.28 1.84; H14 0.02 -2.12 1.95; Mo(s) -1.71 0.16 -0.10; Mo(s) 1.05 0.14 0.01; Mo(s) 0.12 2.74 -0.10; Mo(s) 3.79 0.10 -0.11; Mo(s) 2.00 -2.43 -0.11; H(l) 2.40 2.97 3.40; H(l) -0.97 -2.15 3.58; H(l) 3.99 -4.23 2.58"}, "notes": ["Some of the clean face's values are from a cell of another width."], "run_times": ["a search for a fragment's layers with the learned potential PET-MAD (226 atoms): 4,236 s on 16 vCPUs (AMD EPYC).", "anneals by molecular dynamics, and relaxations with a learned potential, and not DFT (170 atoms): 142 s on one shared H100.", "relaxations with a learned potential, and not DFT, 2 runs (170 to 184 atoms): 2 s each on one shared H100.", "rev-vdW-DF2 relaxation of a slab in our DFT code, 8 runs (170 to 184 atoms): 277 to 995 s each on 16 vCPUs (AMD EPYC, Intel Xeon).", "a run of our DFT code that needed more memory, 3 runs (170 to 184 atoms): 297 to 333 s each on 16 vCPUs (AMD EPYC).", "rev-vdW-DF2 single point on a slab in our DFT code, with a search for lower electronic states, 3 runs (170 to 184 atoms): 283 to 396 s each on 32 vCPUs (AMD EPYC).", "a search for a fragment's poses with the learned potential PET-MAD (114 atoms): 567 s on 16 vCPUs (AMD EPYC).", "a search for a fragment's poses among spectators with the learned potential PET-MAD (184 atoms): 913 s on 16 vCPUs (AMD EPYC).", "r²SCAN+rVV10 single point on a slab in our DFT code, with a search for lower electronic states, 2 runs (170 to 184 atoms): 345 to 379 s each on 16 vCPUs (AMD EPYC).", "optB88-vdW single point on a slab in our DFT code, with a search for lower electronic states, 2 runs (170 to 184 atoms): 108 to 120 s each on 16 vCPUs (AMD EPYC).", "RPBE single point on a slab in our DFT code, with a search for lower electronic states, 2 runs (170 to 184 atoms): 95 to 126 s each on 16 vCPUs (AMD EPYC).", "rev-vdW-DF2 single point on a slab in our DFT code, with a search for lower electronic states (170 atoms): 82 s on 16 vCPUs (AMD EPYC).", "rev-vdW-DF2 force constants of an adsorbate by finite differences in our DFT code, 3 runs (184 atoms): 1,221 to 2,784 s each on 16 vCPUs (Intel Xeon)."]}